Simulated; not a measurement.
{"formula": "CsLiAuSb", "space_group": "R3m", "property": "plasma frequency and Fermi velocity", "method": {"name": "r²SCAN+rVV10", "program": "The DFT code and BoltzTraP2 26.3.1", "known_error": "In our tests on 28 metals, its plasma frequencies missed the measured ones by 13% in the median and were mostly too high, most of all in the magnets Fe and FeSn, at 1.7 and 2.6 times the measured."}, "notes": ["BoltzTraP2 interpolated the bands from 3598 irreducible k-points. The sums over the Fermi surface are at 300 K, without spin–orbit coupling. The plasma frequency is Drude's, unscreened. All electrons are taken to have one mean free path λ, which isn't calculated. Correlations that make electrons heavier are left out.", "The remaining notes are on the crystal's structure and ground state.", "The ground state's two gaps alone don't show whether spin–orbit coupling has inverted the bands."], "caution": "Some of these results are doubtful; see the notes after them.", "values": {"plasma_frequency_eV": 0.52, "rms_fermi_velocity_1e5_m_per_s": 4.54, "resistivity_times_mean_free_path_1e-16_ohm_m2": null, "lowest_plasma_frequency_eV": 0.08, "highest_plasma_frequency_eV": 0.63, "resistivity_times_mean_free_path_along_best_axis_1e-16_ohm_m2": 745, "resistivity_times_mean_free_path_along_worst_axis_1e-16_ohm_m2": null}, "structure": {"cell": {"a": 4.754, "c": 19.15}, "sites": [["Cs", "3a", 0, 0, 0], ["Li", "3a", 0, 0, 0.174], ["Au", "3a", 0, 0, 0.8151], ["Sb", "3a", 0, 0, 0.4944]], "relaxed_in": "r²SCAN+rVV10", "starting_structure": "a calculated one from the Alexandria database"}, "ground_state": {"method": "r²SCAN+rVV10", "program": "dft", "energy_above_hull_meV_per_atom": 42, "magnetic_order": "none"}, "notes_on_the_results": {"notes": ["The plasma frequency is 0.63 eV in the ab plane and 0.08 along c, with a root mean square of 0.52. On their own k-mesh, these sums have 0.016 states per eV and atom at the Fermi level.", "The resistivity times λ is 745 × 10⁻¹⁶ Ω m² in the ab plane and 13000 along c, with a harmonic mean of 1100. A product of over 999 isn't given as a value, since it is only rough, and the k-mesh's noise can make it far too low.", "A plasma frequency under 0.2 eV may be mostly the k-mesh's noise.", "In this method it has few carriers, whose number rests on a slight overlap of the bands, so these figures are only rough.", "The remaining notes are on the crystal's structure and ground state.", "The ground state's bands, in r²SCAN+rVV10, touch or overlap only slightly, and that functional can close a real gap."]}, "run_times": {"this_property": ["r²SCAN+rVV10 single point with band energies, 2 runs (4 atoms, 320 k-points): 12 s (bands at 72 k-points) and 15 s (bands at 196 k-points) on 4 vCPUs (Intel Xeon).", "r²SCAN+rVV10 single point with band energies, 8 runs (4 atoms, 320 k-points): from 6 s (bands at 320 k-points) to 21 s (bands at 1,799 k-points) on 16 vCPUs (Intel Xeon), summing to 1.8 min.", "BoltzTraP2, band interpolation and Boltzmann transport, 4 runs (4 atoms, 4 bands): from 3 s (72 irreducible k-points) to 11 s (1,465 irreducible k-points) on 4 vCPUs (AMD EPYC), summing to 21 s.", "BoltzTraP2, band interpolation and Boltzmann transport (4 atoms, 4 bands, 3,598 irreducible k-points): 47 s on 32 vCPUs (Intel Xeon).", "Together these used 57 vCPU-minutes."]}}